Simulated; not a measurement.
{"formula": "Dy2O3", "space_group": "Ia-3", "property": "point defect", "of": {"defect": "C on Dy's site", "site": ["Dy", "24d", 0.2825, 0, 0.25]}, "method": {"name": "HSE06 supercell at one k-point, with the atoms relaxed from where r²SCAN left them after a search in PBEsol, and corrected for its size, with r²SCAN's changes of energy in a larger supercell of 160 atoms", "program": "VASP 6.6.1, with our DFT code for the band gap and the permittivities, and pydefect 0.10.1 for the correction", "known_error": "This sort of defect wasn't checked systematically, but donors' levels deeper than 0.1 eV were 0.3 eV from measured ones on average, and anion vacancies' 0.5 eV; those tests had no larger supercell and no relaxation in the hybrid. This method failed a later check on impurities of many sorts, though it would have passed without the cases in Ge. It missed 11 of 52 measured levels, and we allowed at most a fifth. With each missed one put at a band edge, it was off by 17% of the gap on average, and a guess of mid-gap by 24%. That leaves out 54 more, which it hadn't settled or hadn't been run for. Of the 33 in hosts other than Ge it missed 2, and was off by 9%, against that guess's 24%."}, "notes": ["The remaining notes are on the crystal's structure and ground state.", "Dy is calculated as trivalent, with its 4f electrons held in the core, so their moment and levels are left out. Its PAW file is pslibrary's, regenerated with an added f projector that was set by agreement with VASP.", "The gap in r²SCAN is usually too narrow, but the 4f levels that are left out, above all Pr's and Tb's, can really lie inside a wide gap, and make the real one narrower still."], "caution": "Some of these results are doubtful; see the notes after them.", "structure": {"cell": {"a": 10.598}, "sites": [["Dy", "8a", 0, 0, 0], ["Dy", "24d", 0.2825, 0, 0.25], ["O", "48e", 0.0986, 0.141, 0.6295]], "relaxed_in": "r²SCAN", "starting_structure": "a calculated one from the Materials Project"}, "values": {"host_band_gap_eV": 5.48, "stable_charges": [1, -1, -3], "further_charges_may_be_stable": true, "transition_levels": [{"charges": "+1/-1", "above_valence_band_eV": 3.65, "below_conduction_band_eV": 1.83}, {"charges": "-1/-3", "above_valence_band_eV": 5.12, "below_conduction_band_eV": 0.37}]}, "ground_state": {"method": "r²SCAN", "program": "our DFT code", "energy_above_hull_meV_per_atom": 0, "magnetic_order_without_4f_moments": "none"}, "notes_on_the_results": {"notes": ["Charges from +1 to −3 were calculated, in a supercell of 80 atoms whose images lie 10.6 Å apart. There, at one mean-value k-point, away from Γ, VASP relaxed 49 defect structures with PBEsol, and then, with r²SCAN, the best at each charge that the defect held. A relaxation stops, often at its first step in the second functional, once it is predicted to gain under 4 meV more in the first or 8 meV in the second, and that gain is counted. One that runs out of steps may have up to 50 meV left. The size correction (after Kumagai and Oba) uses a static permittivity of 12.8. Each of two sites of Dy had its own search through the charges. The numbers here are for the site Dy2, on which the defect costs least in r²SCAN, to within 0.05 eV, at a charge of −1.", "VASP then relaxed the perfect cell and five of the defect's structures in HSE06, on the same lattice. The perfect cell's atoms moved by up to 0.01 Å, which gained 0.01 eV, and the defect's structures were given the same moves beforehand. The valence-band top is the perfect cell's highest level, moved by r²SCAN's step from its k-point to the true top, and the gap of 5.5 eV is HSE06's by our DFT code. The 4f electrons of Dy are held in the core, so any band edge, level or trapping that they would bring is left out.", "With r²SCAN, VASP also relaxed the states that are stable or nearly so in a larger supercell, of 160 atoms whose images lie 15.0 Å apart, and corrected them likewise. That changed their energies by +0.06 eV at +1, +0.08 eV at 0, +0.03 eV at −1, +0.02 eV at −2 and 0.00 eV at −3. HSE06 wasn't run in that cell, and its energies at those charges are given the same changes.", "As the Fermi level rises through the gap, the defect's charge goes from +1 to −1, then −3. (+1/−1) lies 3.65 eV above the valence-band top and 1.83 eV below the conduction-band bottom. It takes more than one electron at once (negative U), and there the charge 0 lies 0.78 eV higher. (−1/−3) lies 5.12 eV above the valence-band top and 0.37 eV below the conduction-band bottom. It takes more than one electron at once, but there the charge −2 lies 0.02 eV higher, so near that a negative U isn't shown.", "Counting from the valence-band top, the study from r²SCAN's energies, in the same gap, has (+1/−1) at 3.51 eV; (−1/−2) at 4.98 eV; (−2/−3) at 5.03 eV.", "At a charge of +1, it has 3 O at 1.28 to 1.31 Å, where Dy had 6 O at 2.25 to 2.33 Å (of which 3 O are now 3.35 to 3.65 Å away), and lies 1.2 Å off the site, and one O atom has moved 1.1 Å off its site. At a charge of −1, it has 2 O at 1.31 Å, where Dy had 6 O at 2.25 to 2.33 Å (of which 4 O are now 3.28 to 4.04 Å away), and lies 1.8 Å off the site. At a charge of −3, it has 2 O at 1.50 Å, where Dy had 6 O at 2.25 to 2.33 Å (of which 4 O are now 4.09 to 4.34 Å away), and lies 2.3 Å off the site.", "The defect's own relaxation in HSE06 gained 0.03 eV at +1, 0.04 eV at 0, 0.02 eV at −1, 0.02 eV at −2 and 0.02 eV at −3.", "The following capture's numbers are only for information, and aren't settled, since one of its two states isn't counted as stable. At a charge of −3 the defect can capture a hole from the valence-band top, which frees 5.10 eV. The atoms then move, by 5.4 amu^½ Å in mass-weighted distance, and give 1.54 eV to phonons, so the emission peaks at 3.56 eV. Of that relaxation, 0.28 eV is the correction for the cell's size, mostly for the ions' polarisation beyond it. The motion and its forces are only those within the cell. By the forces that set off that motion, the phonons' mean energy is 60 meV, and so the Huang–Rhys factor is 26. That makes the band 0.71 eV wide at half its height in the cold, and 0.79 eV at 300 K. The two states' parabolas cross 2.1 eV up, which is the classical barrier to capture without light. Any error in HSE06's gap passes into these energies. This capture is at the level (−2/−3), 5.10 eV above the valence-band top and 0.39 eV below the conduction-band bottom. That isn't among the levels above, since the state at a charge of −2 misses being stable by 0.02 eV where it comes nearest. In that state, with one unpaired electron and 47% of the atoms' spin on one C, it has 2 O at 1.39 Å, where Dy had 6 O at 2.25 to 2.33 Å (of which 4 O are now 3.55 to 4.18 Å away), and lies 2.0 Å off the site.", "The levels on the other site are only for information, and are from r²SCAN's energies in the first supercell, counted from HSE06's valence-band top. On Dy1 it costs 0.33 eV more in mid-gap, and has (+1/−1) at 3.81 eV; (−1/−3) at 4.76 eV.", "At a charge of −3 it has moved so far that it is really an interstitial beside a vacancy. Only the nearest neighbours are listed, so longer bonds may be left out. An element's sites are numbered in the order in which the structure lists them.", "HSE06 often makes so wide a gap too narrow, by a few tenths of an eV or, in the widest, by over 2 eV, so levels may lie further from one edge or both than is given, and one just inside the true gap may be missed.", "The functionals r²SCAN, HSE06 and DD-RSH-CAM agree that this defect can turn positive (a donor level) or negative (an acceptor level), but not on its charges: in r²SCAN and DD-RSH-CAM it is stable at a charge of +1, −1, −2 and −3; in HSE06 at +1, −1 and −3. A level counts here however deep it is, and needn't dope the crystal. Further charges may be stable in HSE06. Of the levels that can be compared, (+1/−1) differs most: r²SCAN, HSE06 and DD-RSH-CAM put it 64%, 67% and 69% of the way up their gaps, and differ by 5% of the gap. These results aren't independent: each hybrid starts from r²SCAN's structures and spins and tries no other charge, and r²SCAN takes HSE06's band edges.", "The remaining notes are on the crystal's structure and ground state.", "Only estimates put some other structures of this formula higher, so one may still be lower. They rest partly on a stored DFT result in VASP's r²SCAN+rVV10, shifted by a fit to the scale of our DFT code's r²SCAN, and partly on a structure that a learned potential relaxed, and DFT didn't."]}, "run_times": {"this_property": ["Our DFT code, r²SCAN single point (40 atoms, 3×3×3 k-mesh): 10 s on 4 vCPUs (AMD EPYC).", "Our DFT code, HSE06 single point with band energies (40 atoms, 2×2×2 k-mesh, bands at 2 k-points): 2.6 min on 16 vCPUs (AMD EPYC).", "Our DFT code, r²SCAN single point with band energies (40 atoms, 32 k-points, bands at 4 k-points): 18 s on 4 vCPUs (AMD EPYC).", "Our DFT code, r²SCAN DFPT Γ-point phonons, permittivity and Born charges with their ground state (40 atoms, 3×3×3 k-mesh): 9.3 min on 16 vCPUs (AMD EPYC).", "pydefect, finite-size charge corrections, 60 runs: 1 to 5 s each on 4 vCPUs (AMD EPYC), summing to 2.3 min.", "Its runs, timed or not, include those on the perfect crystal, and the semilocal search for the defect's structures."]}}